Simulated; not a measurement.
{"formula": "MgPdPt", "space_group": "Pnma", "property": "plasma frequency and Fermi velocity", "method": {"name": "r²SCAN", "program": "The DFT code and BoltzTraP2 26.3.1", "known_error": "In our tests on 28 metals, its plasma frequencies missed the measured ones by 13% in the median and were mostly too high, most of all in the magnets Fe and FeSn, at 1.7 and 2.6 times the measured."}, "notes": ["BoltzTraP2 interpolated the bands from 495 irreducible k-points. The sums over the Fermi surface are at 300 K, without spin–orbit coupling. The plasma frequency is Drude's, unscreened. All electrons are taken to have one mean free path λ, which isn't calculated. Correlations that make electrons heavier are left out."], "structure": {"cell": {"a": 4.881, "b": 4.503, "c": 8.473}, "sites": [["Mg", "4c", 0.1567, 0.25, 0.1482], ["Pd", "4c", 0.1579, 0.25, 0.4891], ["Pt", "4c", 0.1717, 0.25, 0.8225]], "relaxed_in": "r²SCAN", "starting_structure": "a calculated one from the Alexandria database"}, "values": {"plasma_frequency_eV": 4.17, "rms_fermi_velocity_1e5_m_per_s": 5.66, "resistivity_times_mean_free_path_1e-16_ohm_m2": 17.3, "lowest_plasma_frequency_eV": 3.84, "highest_plasma_frequency_eV": 4.54, "resistivity_times_mean_free_path_along_best_axis_1e-16_ohm_m2": 15.0, "resistivity_times_mean_free_path_along_worst_axis_1e-16_ohm_m2": 18.9}, "ground_state": {"method": "r²SCAN", "program": "dft", "energy_above_hull_meV_per_atom": 57, "magnetic_order": "none"}, "notes_on_the_results": {"notes": ["The plasma frequency is 4.54 eV along c, 4.09 along b and 3.84 along a, with a root mean square of 4.17. On their own k-mesh, these sums have 0.32 states per eV and atom at the Fermi level.", "The resistivity times λ is 15.0 × 10⁻¹⁶ Ω m² along c, 18.7 along b and 18.9 along a, with a harmonic mean of 17.3."]}, "run_times": {"this_property": ["r²SCAN single point with band energies, 5 runs (12 atoms, 252 k-points): from 12 s (bands at 80 k-points) to 25 s (bands at 320 k-points) on 16 vCPUs, summing to 93 s.", "BoltzTraP2, band interpolation and Boltzmann transport, 3 runs (12 atoms, 8 bands): from 9 s (80 irreducible k-points) to 10 s (495 irreducible k-points) on 4 vCPUs (AMD EPYC), summing to 29 s.", "Together these used 27 vCPU-minutes."]}}